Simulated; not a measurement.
{"material": "A free film of polar orthorhombic (Pca2₁) ZrO2 with (111) faces, 5 layers of cations thick, at its crystal's own lattice, with 3 × (HCl taken up) on each face of the cell", "series": ["A free film of polar orthorhombic (Pca2₁) ZrO2 with (111) faces, 5 layers of cations thick, at its crystal's own lattice, with both faces ended alike. What changes is the ending.", "A free film of a compound in the phase polar orthorhombic (Pca2₁) with (111) faces, 5 layers of cations thick, at its crystal's own lattice, with 3 × (HCl taken up) on each face of the cell. What changes is the compound.", "A free film of ZrO2 with faces that come from the fluorite cube's {111}, 5 layers of cations thick, at its crystal's own lattice, with 3 × (HCl taken up) on each face of the cell. What changes is the phase and its face.", "A free film of polar orthorhombic (Pca2₁) ZrO2 with (111) faces, 5 layers of cations thick, at its crystal's own lattice, with n × (HCl taken up) on each face of the cell. What changes is the number n."], "method": "Plane-wave PAW DFT in VASP 6.6.1, with static nuclei and a 600 eV cutoff, on a neutral periodic film of Zr20O40Cl6H6 with 14 Å of vacuum and a dipole correction. It was cut from the crystal's r²SCAN+rVV10 structure (indexed on a cell of 5.273, 5.062 and 5.085 Å at 90.0°, 90.0° and 90.0°), with a face of 7.175 × 7.310 Å at 60.8°. Energies are on a 1×2 k-mesh that is shifted off Γ. Levels are on a 2×2 one with Γ, which can miss a band's edge, and so are HSE06's energies, as differences from r²SCAN+rVV10's. One-shot HSE06 is HSE06's energy and levels on r²SCAN+rVV10's orbitals, without self-consistency. There is no vibrational energy, substrate or electrode. The learned potential PET-MAD, with an electrostatic term of ours, relaxed 2344 arrangements of a face on 4 cuts of the crystal, with the inside held, and then 96 whole films. It also relaxed 1 start made from the forms that like films take at another thickness or strain, in a smaller cell or in a like compound. With steps from PET-MAD, r²SCAN+rVV10 relaxed 8 structures, and this is the lowest that keeps the phase. The others ended +0.09, +0.14, +0.20, +0.22, +0.22, +0.26 and +0.37 eV from it. No larger cell was searched, and no other phase unless this film or a like one fell into it. Every atom was free, with no symmetry. The other functionals' values are single points on that structure and on its crystal's. By our own marks, a film keeps its phase if at most a twentieth of its middle layers' bonds break, as few are new, and as vectors they lie within 0.35 Å of the crystal's on average. A bond that moves by over 1.2 Å counts as broken.", "known_errors": ["We have no measured energy for this sort of ending.", "The crystals' ionisation energies in HSE06, one-shot or self-consistent, against 9 from photoemission on oxides and GaN: 7% off on average (our mark is 10%), and 3 are too large in size; the changes between them are 71% off (mark 50%), and 24 of 27 go the right way. This missed our marks.", "A search with twice the effort, from another seed, found a lower form, by over 0.02 J/m², in 3 of 34 films with an ending or moved ions that keep their phase. The largest gain was 0.09 J/m², or 8% of their mean surface energy.", "The records give the forms so found, but a film with no such start may have missed as much.", "With hydrogen on the faces, the levels depend on which of several nearly tied arrangements is lowest. In 33 of our first 94 watered films with several forms, those within 0.1 eV of each other differed by over 0.5 eV in the vacuum's step, and by up to 1.9 eV, or 30% of an ionisation energy.", "In PBEsol, Quantum ESPRESSO's energies for each area differ from VASP's by 1.1% on average, in 82 of our bare films.", "On average over the 319 of our bare ZrO2 films that had both, one-shot HSE06 differs from self-consistent HSE06 by 0.2% in the energy for each area, +0.05 eV (+0.6%) in the ionisation energy and +0.12 eV (+2.4%) in the gap."], "doubts": ["Some of these results are doubtful; see the notes after them."], "thickness_at_the_crystal's_density_nm": 1.48, "r²SCAN+rVV10_phase": "Of the 53 bonds that its middle has as cut, it has broken 0, and it has made 0 new. As vectors they lie 0.12 Å from the crystal's. The coordination there is 6.6. So it keeps its phase.", "energies": {"about": "The film's energy over that of its crystal and the gases, for the area of its two faces, so it's their mean. The cell takes up 6 HCl, as free molecules at 0 K.", "excess_energy_J_per_m2": {"r²SCAN+rVV10": -0.051, "r²SCAN": -0.076, "PBEsol": -0.099, "LDA": -0.272, "one-shot HSE06": -0.028}, "the_compound's_usual_phase": "monoclinic (P2₁/c)", "the_film's_energy_over_that_phase's_crystal_and_the_gases_meV_per_cation": {"r²SCAN+rVV10": 20.2, "r²SCAN": 28.1, "PBEsol": 24.1, "LDA": -37.6, "one-shot HSE06": 54.3}, "its_own_crystal's_part_of_that_meV_per_cation": {"r²SCAN+rVV10": 34.8, "r²SCAN": 50.0, "PBEsol": 52.3, "LDA": 40.1, "one-shot HSE06": 62.4}, "coverage": "6.56 × (HCl taken up) per nm²", "energy_of_the_change_from_the_bare_film_eV": {"for": "each (HCl taken up)", "r²SCAN+rVV10": -1.561, "r²SCAN": -1.357, "PBEsol": -1.323, "LDA": -1.719, "one-shot HSE06": -1.213, "methods_agree_on_the_sign": "yes"}}, "r²SCAN+rVV10_stress": {"about": "The film's stress beyond its crystal's, as the mean of its two faces. It's positive where a face would shrink, and x is along the cell's first axis.", "excess_stress_N_per_m": {"xx": -1.28, "yy": -1.5, "xy": -0.39}}, "r²SCAN+rVV10_polarisation": {"the_crystal's_bound_charge_by_formal_charges": "0.91 e on each face of the cell (32 μC/cm²), positive on the bottom", "cations'_mean_shift_against_the_anions_along_x_y_and_the_normal_A": {"in_the_crystal": [0.205, -0.115, -0.169], "in_the_film's_middle": [0.189, -0.094, -0.063]}, "about_that_shift": "The film's is the crystal's, plus the mean change in each middle cation's offset from the centre of the 8 anions that are its nearest in the unstrained crystal. ", "that_shift_in_the_middle_along_the_crystal's_as_percent_of_it": 72}, "levels_eV": {"the_top's_vacuum_over_the_bottom's": {"r²SCAN+rVV10": 1.49, "r²SCAN": 1.49, "PBEsol": 1.34, "LDA": 1.37}, "about_the_edges": "Against the vacuum beside each face. The film's own edges are its last filled and first empty levels, wherever in the film they lie. The crystal's edges are those of the bulk, placed by the mean potential at the middle layers' cations, so they leave out surface states and confinement.", "the_film's_own_edges": {"r²SCAN+rVV10": {"top": {"ionisation_energy": 8.0, "electron_affinity": 5.66}, "bottom": {"ionisation_energy": 6.51, "electron_affinity": 4.16}, "gap": 2.34}, "one-shot HSE06": {"top": {"ionisation_energy": 8.66, "electron_affinity": 5.19}, "bottom": {"ionisation_energy": 7.16, "electron_affinity": 3.7}, "gap": 3.47}}, "the_crystal's_edges": {"r²SCAN+rVV10": {"top": {"ionisation_energy": 9.11, "electron_affinity": 4.72}, "bottom": {"ionisation_energy": 7.62, "electron_affinity": 3.23}, "gap": 4.39}, "one-shot HSE06": {"top": {"ionisation_energy": 9.85, "electron_affinity": 4.25}, "bottom": {"ionisation_energy": 8.36, "electron_affinity": 2.76}, "gap": 5.6}}, "change_in_the_crystal's_ionisation_energy_from_the_bare_film_as_the_faces'_mean": {"r²SCAN+rVV10": 0.92, "one-shot HSE06": 0.92, "methods_agree_on_the_sign": "yes"}}, "r²SCAN+rVV10_structure": {"about": "Coordinations are Hoppe's effective ones, with their weighted bond lengths. An anion's charge is Bader's, with its hydrogens'. A face's anions are those down to 1.2 Å under its outer layer of cations.", "space_group_within_0.05_A": "P1", "its_cut_leaves_two_like_faces": false, "the_crystal": {"coordination": 6.8, "bond_A": 2.148, "bader_charge_e": 2.68, "anions": ["4 O on 3 cations at 2.12 Å, -1.33 e", "4 O on 4 cations at 2.19 Å, -1.35 e"]}, "layers_of_cations_from_the_top": {"coordination": [6.2, 6.4, 6.6, 6.6, 6.7], "bond_A": [2.177, 2.13, 2.14, 2.146, 2.199], "bader_charge_e": [2.65, 2.68, 2.68, 2.68, 2.65]}, "spacings_between_them_A": [3.035, 2.988, 2.985, 2.973], "their_changes_from_the_crystal's_percent": [2.3, 0.8, 0.6, 0.2], "each_face's_anions_and_any_foreign_ones_inside": {"top": ["2 Cl on 1 cation at 2.51 Å, -0.66 e", "1 Cl on 2 cations at 2.63 Å, -0.67 e", "4 O on 3 cations at 2.11 Å, -1.30 e", "2 O on 4 cations at 2.22 Å, -1.34 e", "1 OH on 2 cations at 2.15 Å, -0.70 e", "1 OH2 on 1 cation at 2.21 Å, +0.01 e"], "bottom": ["2 Cl on 1 cation at 2.58 Å, -0.69 e", "1 Cl on 2 cations at 2.69 Å, -0.69 e", "2 O on 3 cations at 2.11 Å, -1.30 e", "2 O on 4 cations at 2.21 Å, -1.34 e", "3 OH on 3 cations at 2.26 Å, -0.70 e"]}, "cell_A": [[7.175, 0.0, 0.0], [3.572, 6.378, 0.0], [0.0, 0.0, 31.3]], "fractional_positions": {"Cl": "0.8501 0.5727 0.7769; 0.0365 0.9479 0.7759; 0.3137 0.2128 0.7471; 0.4144 0.7508 0.2467; 0.0027 0.4187 0.2319; 0.6279 0.2237 0.2231", "H": "0.5793 0.5305 0.7715; 0.3253 0.6675 0.7683; 0.7584 0.9024 0.7452; 0.3393 0.4124 0.2555; 0.0056 0.0917 0.2489; 0.7510 0.9036 0.2456", "O": "0.4528 0.5433 0.7568; 0.7592 0.9026 0.7141; 0.7958 0.3078 0.7060; 0.3096 0.8493 0.6972; 0.1569 0.6049 0.6884; 0.6801 0.6603 0.6673; 0.1339 0.2142 0.6616; 0.5305 0.2399 0.6569; 0.9421 0.9465 0.6319; 0.4155 0.6122 0.6186; 0.4668 0.9798 0.6135; 0.9799 0.5432 0.6090; 0.8101 0.3236 0.5923; 0.3359 0.3411 0.5723; 0.7840 0.8759 0.5630; 0.1843 0.9454 0.5608; 0.5958 0.6338 0.5334; 0.0622 0.3198 0.5235; 0.1330 0.6718 0.5201; 0.6458 0.2266 0.5199; 0.4657 0.0159 0.4984; 0.9912 0.0326 0.4767; 0.4452 0.5494 0.4673; 0.8405 0.6340 0.4644; 0.2505 0.3152 0.4383; 0.7109 0.0210 0.4300; 0.3110 0.9096 0.4259; 0.7934 0.3593 0.4236; 0.1229 0.7018 0.4056; 0.6526 0.7287 0.3809; 0.1041 0.2229 0.3707; 0.4878 0.3281 0.3672; 0.8850 0.9868 0.3469; 0.3482 0.7428 0.3400; 0.9832 0.5834 0.3323; 0.4448 0.0570 0.3232; 0.7543 0.4127 0.3143; 0.3159 0.4274 0.2866; 0.0143 0.0676 0.2796; 0.7910 0.8633 0.2753", "Zr": "0.9650 0.4907 0.7013; 0.9897 0.9984 0.6958; 0.4792 0.5186 0.6864; 0.4679 0.9998 0.6803; 0.6643 0.6641 0.5962; 0.6504 0.1633 0.5960; 0.1407 0.2153 0.5942; 0.1315 0.7028 0.5897; 0.3222 0.3534 0.5027; 0.3098 0.8484 0.5004; 0.8007 0.8973 0.4976; 0.7921 0.3849 0.4933; 0.9852 0.0350 0.4079; 0.9742 0.5268 0.4053; 0.4623 0.5810 0.4025; 0.4529 0.0754 0.3969; 0.6386 0.7248 0.3138; 0.1167 0.2823 0.3071; 0.6552 0.1985 0.3066; 0.1191 0.7574 0.3052"}}, "notes_on_the_results": {"doubts": ["By formal charges, the crystal's polarisation and any moved ions leave over 11 μC/cm² on each face. So its energy and stress include those of the field and the changed polarisation throughout it, and aren't its faces' own."]}, "run_times": ["a crystal's r²SCAN+rVV10 relaxation in VASP, with steps from PET-MAD, 10 runs (12 to 24 atoms): 274 to 1,537 s each on 16 vCPUs (AMD EPYC, Intel Xeon).", "a search of the faces with the learned potential PET-MAD, 8 runs (60 to 72 atoms): 288 to 1,248 s each on 16 vCPUs (AMD EPYC, Intel Xeon).", "a film's r²SCAN+rVV10 relaxation in VASP, with steps from PET-MAD, 11 runs (60 to 72 atoms): 636 to 2,165 s each on 16 vCPUs (AMD EPYC).", "relaxations with the learned potential PET-MAD, 4 runs (60 to 72 atoms): 48 to 103 s each on 8 vCPUs (AMD EPYC, Intel Xeon).", "a film's single points in VASP, in r²SCAN+rVV10, r²SCAN, PBEsol and the LDA, with Bader's charges by critic2, 2 runs (60 to 72 atoms): 1,657 to 2,123 s each on 16 vCPUs (AMD EPYC).", "a film's one-shot HSE06 single point in VASP, after one in r²SCAN+rVV10 (72 atoms): 1,096 s on 32 vCPUs (AMD EPYC).", "a crystal's single points in VASP, in r²SCAN+rVV10, r²SCAN, PBEsol and the LDA, with Bader's charges by critic2 (12 atoms): 209 s on 8 vCPUs (Intel Xeon).", "a crystal's one-shot HSE06 single point in VASP, after one in r²SCAN+rVV10, 3 runs (12 atoms): 171 to 297 s each on 8 vCPUs (AMD EPYC).", "a crystal's single points in VASP, in r²SCAN+rVV10, r²SCAN, PBEsol and the LDA, with Bader's charges by critic2, 2 runs (12 atoms): 179 to 240 s each on 16 vCPUs (AMD EPYC).", "a film's one-shot HSE06 single point in VASP, after one in r²SCAN+rVV10 (60 atoms): 1,203 s on 16 vCPUs (AMD EPYC).", "a crystal's r²SCAN+rVV10 relaxation in VASP, with steps from PET-MAD, 2 runs (12 atoms): 330 to 446 s each on 8 vCPUs (Intel Xeon).", "a molecule's r²SCAN+rVV10 relaxation in VASP, and its single points in the other functionals (2 atoms): 239 s on 16 vCPUs (AMD EPYC)."]}